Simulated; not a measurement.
{"formula": "CdH10C8O12", "space_group": "P-1", "property": "effective masses", "method": {"name": "r²SCAN+rVV10 without spin–orbit coupling or phonons, as the bare bands' conductivity masses, averaged over each edge's carriers at 300 K", "program": "The DFT code and BoltzTraP2 26.3.1"}, "notes": ["A carrier's mass is the harmonic mean over directions.", "The distance to the next band is the least at one k-point, among the states within 0.1 eV of the edge.", "Values are capped at 50 mₑ. A heavier mass is only rough, and the interpolation's noise can make it far too light.", "Coordinates of k are in the reciprocal axes of the conventional cell.", "The remaining notes are on the crystal's structure and ground state.", "The gap in r²SCAN+rVV10 is typically 20 to 30% too narrow, by our tests."], "caution": "Some of these results are doubtful; see the notes after them.", "values": {"electron_mass_mₑ": 3.3, "electron_masses_by_direction_mₑ": {"along a": 1.1, "at 6° from the normal to the ac plane": 43, "at 14° from c": "over 50"}, "electron_mass_within_layers_mₑ": 3.4, "electron_density_of_states_mass_mₑ": 7.2, "effective_density_of_conduction_states_at_300_K_per_cm3": 4.8e+20, "conduction_bottom_at": "zone-boundary point k = (0.5, 0, 0.5)", "distance_to_the_next_conduction_band_eV": 0.37, "hole_mass_mₑ": 2.1, "hole_masses_by_direction_mₑ": {"at 25° from [1−10]": 1.1, "at 8° from c": 2.0, "at 26° from [110]": "over 50"}, "hole_mass_within_layers_mₑ": 1.4, "hole_density_of_states_mass_mₑ": 5.2, "effective_density_of_valence_states_at_300_K_per_cm3": 2.9e+20, "valence_top_at": "zone-boundary point k = (0, 0, 0.5)", "distance_to_the_next_valence_band_eV": 0.21}, "structure": {"cell": {"a": 5.068, "b": 7.421, "c": 8.93, "alpha": 65.31, "beta": 77.41, "gamma": 75.08}, "sites": [["Cd", "1a", 0, 0, 0], ["H", "1b", 0, 0, 0.5], ["H", "1g", 0, 0.5, 0.5], ["H", "2i", 0.0888, 0.3935, 0.8634], ["H", "2i", 0.1863, 0.3035, 0.0394], ["H", "2i", 0.2453, 0.8157, 0.2889], ["H", "2i", 0.4709, 0.7629, 0.1517], ["C", "2i", 0.3211, 0.3138, 0.2885], ["C", "2i", 0.3662, 0.3311, 0.4389], ["C", "2i", 0.3688, 0.8002, 0.5623], ["C", "2i", 0.4095, 0.8242, 0.709], ["O", "2i", 0.1342, 0.3759, 0.1996], ["O", "2i", 0.1994, 0.2734, 0.9392], ["O", "2i", 0.1818, 0.8765, 0.4659], ["O", "2i", 0.228, 0.4145, 0.5365], ["O", "2i", 0.2723, 0.7822, 0.191], ["O", "2i", 0.2849, 0.9287, 0.7892]], "relaxed_in": "r²SCAN+rVV10", "starting_structure": "a measured one from the Crystallography Open Database"}, "ground_state": {"method": "r²SCAN+rVV10", "program": "dft", "energy_above_hull_meV_per_atom": 201, "magnetic_order": "none"}, "notes_on_the_results": {"notes": ["Electrons, whose edge lies at the zone-boundary point k = (0.5, 0, 0.5): 1.13 mₑ along a, 43.0 at 6° from the normal to the ac plane and 140 at 14° from c, with a harmonic mean of 3.29. Within the layers the mass runs from 1.74 mₑ at 31° from the normal to the bc plane to 120 at 16° from c, with a harmonic mean of 3.42, or 3.35 with the heavier counted as 50. Their density-of-states mass, with all bands and valleys, is 7.17 mₑ. At the edge's own wavevector, the next band lies 0.43 eV higher. Among the states within 0.1 eV of the edge, that vertical distance falls to about 0.37 eV.", "Holes, whose edge lies at the zone-boundary point k = (0, 0, 0.5): 1.06 mₑ at 25° from [1−10], 1.98 at 8° from c and 160 at 26° from [110], with a harmonic mean of 2.06. Within the layers the mass runs from 1.06 mₑ at 24° from [1−10] to 1.99 at 8° from c, with a harmonic mean of 1.38. Their density-of-states mass, with all bands and valleys, is 5.16 mₑ. At the edge's own wavevector, the next band lies 0.44 eV lower. Among the states within 0.1 eV of the edge, that vertical distance falls to about 0.21 eV.", "HSE06 puts the conduction bottom at zone-boundary point k = (0.5, 0, 0), so the electrons' masses may differ from these.", "HSE06 puts the valence top at zone-boundary point k = (0.5, 0, 0), so the holes' masses may differ from these.", "The remaining notes are on the crystal's structure and ground state.", "Its volume ends 6% smaller than in the measured structure from which it began. The calculation leaves out thermal and zero-point expansion."], "on_the_method": {"known_error": "We have no test on bands as narrow as its electrons', whose masses depend strongly on the functional, and whose real carriers often hop as small polarons, while in our tests the holes' masses of nine semiconductors were 13% off HSE06's."}}, "run_times": {"this_property": ["r²SCAN+rVV10 single point with band energies, 5 runs (31 atoms, 36 k-points): from 17 s (bands at 268 k-points) to 26 s (bands at 320 k-points) on 16 vCPUs (AMD EPYC), summing to 1.8 min.", "BoltzTraP2, band interpolation and Boltzmann transport (31 atoms, 6 bands, 634 irreducible k-points): 9 s on 4 vCPUs (AMD EPYC).", "Together these used 29 vCPU-minutes."]}}